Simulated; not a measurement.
{"formula": "K2FeF5", "space_group": "C2/m", "property": "refractive index and optical absorption", "method": {"name": "r²SCAN+U by independent particles, moved to HSE06's gap, without excitons, local fields, phonons or spin–orbit coupling", "program": "dft", "known_error": "We have no test on magnets, and in our tests on 54 other crystals with direct gaps over 1.2 eV, it missed the refractive index measured below the gap by 3% on average."}, "notes": ["In a magnet one shift for all transitions is crude, and those within an ion's own shell, which colour many such crystals, are missing.", "The onsets share the error of HSE06's gap. In our tests on 44 magnetic insulators of 3d metals, HSE06 missed the measured gap, mostly an edge of absorption, by 0.7 eV on average, and was usually too wide.", "Coordinates of k are in the reciprocal axes of the conventional cell.", "The remaining notes are on the crystal's structure and ground state.", "In our tests on five chlorides and bromides, the gap in r²SCAN with a U was up to 1.5 eV too narrow. We have tested no fluoride, whose gap may be several eV too narrow.", "r²SCAN+U can choose the wrong magnetic order, or give one to a crystal that really has none."], "values": {"refractive_index_at_long_wavelengths": 1.48, "electronic_permittivity": 2.19, "refractive_index_at_589_nm": 1.49, "refractive_index_at_589_nm_by_polarisation": {"at 52° from c": 1.48, "along b": 1.5, "at 24° from a": 1.5}, "birefringence_at_long_wavelengths": 0.013, "birefringence_at_589_nm": 0.014, "abbe_number": 53, "onset_of_direct_absorption_at_1_per_μm_eV": 5.42, "onset_above_band_gap_eV": 0.11, "onset_of_direct_absorption_at_10_per_μm_eV": 6.24, "direct_absorption_at_589_nm_per_μm": 0, "efficiency_of_an_ideal_solar_cell_0.5_μm_thick_by_direct_absorption_percent": 0.0}, "structure": {"cell": {"a": 13.051, "b": 5.716, "c": 7.259, "beta": 118.4}, "sites": [["K", "4i", 0.0276, 0, 0.7542], ["K", "4i", 0.3329, 0, 0.7282], ["Fe", "4i", 0.313, 0, 0.2224], ["F", "4e", 0.25, 0.25, 0], ["F", "4i", 0.1576, 0, 0.1937], ["F", "4i", 0.4438, 0, 0.1708], ["F", "8j", 0.1357, 0.2579, 0.5748]], "relaxed_in": "r²SCAN+U (U = 2.5 eV on Fe)", "starting_structure": "a measured one from the Crystallography Open Database"}, "ground_state": {"method": "r²SCAN+U", "program": "dft", "energy_above_hull_meV_per_atom": 0, "magnetic_order": "antiferromagnetic"}, "notes_on_the_results": {"notes": ["Every transition is moved up by 1.34 eV, which makes the least direct gap 5.35 eV, as in HSE06. The band gap in HSE06 is 5.31 eV, and without phonons nothing is absorbed between the two.", "The transition across r²SCAN+U's least direct gap, at a point near k = (1, 0.22, 0), is forbidden or nearly so: its Kane energy 2|p|²/m is under 0.01 eV. No transition at that point up to 3.0 eV higher has a mean Kane energy of 1 eV.", "Some polarisation reaches 1 per μm at 5.39 eV, and each has done so by 5.69 eV. But they don't all reach it at once until 6.20 eV.", "Up to 12 eV, the mean ε₂, smoothed, has peaks of 2.5 at 6.6 eV, 1.0 at 8.1 eV and 1.4 at 8.9 eV."]}, "run_times": {"this_property": ["HSE06 single point with band energies (16 atoms, 30 k-points, bands at 9 k-points, spin-polarised): 69 s on 16 vCPUs (AMD EPYC).", "r²SCAN+U single point with independent-particle optics, 2 runs (16 atoms, 200 k-points, spin-polarised): 61 s (1 k-point for the optics, 39 empty bands) and 11 min (61 empty bands) on 16 vCPUs (AMD EPYC).", "Together these used 3.4 vCPU-hours."]}}